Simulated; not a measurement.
{"formula": "Pd3Ga7", "space_group": "Im-3m", "property": "relaxed structure and formation energy", "method": {"name": "r²SCAN", "program": "dft", "known_error": "On alloys and other crystals with few anions or none in our tests, it missed measured formation enthalpies by 0.05 eV per atom and volumes by 1.5% on average. Its competing phases and elements may have used one too. Put on one zero, their energies agreed within 0.13 meV per atom in nine of ten, but about one magnetic run in fifty ended in another state."}, "notes": ["A learned potential took the relaxation's first steps, and DFT finished it. No distortion of lower symmetry was looked for, except any that an order of spins or orbitals brings, so the crystal may be unstable against one.", "The hull is built from a list of measured and predicted phases of these elements, in the same method. Most of those were relaxed by a learned potential and then loosely by DFT, which in a few left the potential's cell as it was.", "In our tests the cohesive energies of 22 transition metals missed by 0.4 eV per atom on average, and a compound carries its elements' errors in proportion.", "The states at the Fermi level are averaged over about 0.1 eV.", "A label such as Ga1 counts that element's sites, in the structure's order.", "Our list of phases has no other structure of this formula, so none was compared."], "values": {"formation_energy_eV_per_atom": -0.418, "energy_above_hull_meV_per_atom": 0, "cohesive_energy_eV_per_atom": 3.64, "band_gap_eV": 0.0, "states_at_fermi_level_per_eV_per_atom": 0.2, "unenhanced_sommerfeld_coefficient_mJ_per_K2_per_mol_of_atoms": 0.48, "density_g_per_cm3": 7.92, "volume_Å3_per_atom": 16.92, "magnetic_order": "none", "dimensions_of_bonding": 3, "is_polar": false, "nearest_neighbours_Å": {"Pd–Ga": 2.58}, "neighbours": {"Pd": "8 Ga (4 at 2.58 and 4 at 2.59 Å) and 1 Pd at 2.74 Å", "Ga1": "4 Pd at 2.59 Å and 4 Ga at 3.10 Å", "Ga2": "3 Pd at 2.58 Å and 4 Ga (1 at 2.62 and 3 at 2.88 Å)"}, "lowest_mixture_of_other_formulas": [{"formula": "Pd2Ga3", "space_group": "P-3m1", "share_of_atoms": 0.75, "formation_energy_eV_per_atom": -0.538, "structure_is_by_analogy": true}, {"formula": "Ga", "share_of_atoms": 0.25}], "energy_above_that_mixture_meV_per_atom": -14}, "structure": {"cell": {"a": 8.78}, "sites": [["Pd", "12e", 0.3437, 0, 0], ["Ga", "12d", 0.25, 0, 0.5], ["Ga", "16f", 0.1638, 0.1638, 0.1638]], "relaxed_in": "r²SCAN", "before_relaxation": {"source": "a calculated one from the Materials Project", "space_group": "Im-3m", "cell": {"a": 8.789}, "sites": [["Pd", "12e", 0.3438, 0, 0], ["Ga", "12d", 0.25, 0, 0.5], ["Ga", "16f", 0.1637, 0.1637, 0.1637]]}}, "notes_on_the_results": {"notes": ["The formation energy is relative to fcc Pd (ferromagnetic in r²SCAN, unlike the real metal; the moments lower it by about 10 meV per atom) and α-Ga.", "The relaxed crystal is itself among the listed phases, one from the Materials Project, and the Materials Project or the COD lists a sample in its space group.", "No lower state came from starting with parallel spins.", "Its electrons could fill whole bands, but these overlap the next by at least 1.85 eV."]}, "run_times": {"relaxation_and_ground_state": ["r²SCAN single point, 5 runs (20 atoms): from 11 s (5×5×5 k-mesh, light settings) to 19 s (5×5×5 k-mesh, spin-polarised, light settings) on 4 vCPUs (AMD EPYC), summing to 78 s.", "r²SCAN relaxation (20 atoms, 5×5×5 k-mesh, 4 steps): 6 s on 16 vCPUs (AMD EPYC).", "r²SCAN single point with band energies (20 atoms, 5×5×5 k-mesh, bands at 47 k-points): 11 s on 16 vCPUs (AMD EPYC).", "Together these used 9.7 vCPU-minutes."]}}